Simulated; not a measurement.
{"formula": "BiMg2InO6", "space_group": "R3", "property": "Raman spectrum", "method": {"name": "harmonic modes at Γ, from force constants, Born charges and Raman tensors by perturbation theory in r²SCAN, with Placzek's formula for a powder's areas at 532 nm and 300 K, off resonance", "program": "The DFT code, with our own scripts for the modes, their symmetries and their areas", "known_error": "In our tests on 40 insulators, half of 110 measured Raman lines were met within 1.4%, and nine in ten within 7%; the line of largest area was the one that is measured strongest in 8 of 10 crystals (whose spectra we took from memory), and no efficiency was set against a measured one."}, "notes": ["Strongest means of largest area. Widths aren't calculated, and a narrow line may stand taller.", "Only a few kinds of bond are examined in naming a mode's motion, so it may also stretch others.", "The vibrations are calculated without spin–orbit coupling, which can shift them with such heavy atoms.", "Stability away from Γ wasn't calculated.", "The remaining notes are on the crystal's structure and ground state.", "The gap of an oxide of Zn, Cd, In or tetravalent Sn in r²SCAN is often half the real one."], "caution": "Some of these results are doubtful; see the notes after them.", "structure": {"cell": {"a": 5.339, "c": 14.292}, "sites": [["Bi", "3a", 0, 0, 0], ["Mg", "3a", 0, 0, 0.2075], ["Mg", "3a", 0, 0, 0.7063], ["In", "3a", 0, 0, 0.4935], ["O", "9b", 0.0332, 0.3615, 0.2709], ["O", "9b", 0.0457, 0.6826, 0.7693]], "relaxed_in": "r²SCAN", "starting_structure": "a calculated one from the Alexandria database"}, "values": {"lines_allowed_by_symmetry": 18, "strongest_line_cm-1": 624, "strongest_line_percent_of_area": 51, "strongest_line_efficiency_1e-9_per_cm_per_sr": 1100, "total_efficiency_1e-9_per_cm_per_sr": 2100, "lines": [{"frequency_cm-1": 157, "symmetry": "A", "area_percent_of_strongest": 3, "kinetic_energy_and_motion": "In 57%, Bi 28%"}, {"frequency_cm-1": 178, "symmetry": "E", "area_percent_of_strongest": "<1", "kinetic_energy_and_motion": "In 58%, Bi 34%"}, {"frequency_cm-1": 224, "symmetry": "A", "area_percent_of_strongest": 15, "kinetic_energy_and_motion": "O 45%, Mg 28%"}, {"frequency_cm-1": 263, "symmetry": "E", "area_percent_of_strongest": "<1", "kinetic_energy_and_motion": "O 50%, Mg 33%"}, {"frequency_cm-1": 280, "symmetry": "E", "area_percent_of_strongest": 1, "kinetic_energy_and_motion": "O 76%, Mg 20%"}, {"frequency_cm-1": 300, "symmetry": "E", "area_percent_of_strongest": 4, "kinetic_energy_and_motion": "O 61%, Mg 33%"}, {"frequency_cm-1": 309, "symmetry": "A", "area_percent_of_strongest": 12, "kinetic_energy_and_motion": "Mg 58%, O 42%; stretches Mg–O"}, {"frequency_cm-1": 348, "symmetry": "A", "area_percent_of_strongest": 6, "kinetic_energy_and_motion": "Mg 77%; stretches Mg–O"}, {"frequency_cm-1": 358, "symmetry": "E", "area_percent_of_strongest": 7, "kinetic_energy_and_motion": "Mg 51%, O 45%"}, {"frequency_cm-1": 395, "symmetry": "A", "area_percent_of_strongest": 3, "kinetic_energy_and_motion": "O 95%"}, {"frequency_cm-1": 405, "symmetry": "E", "area_percent_of_strongest": 8, "kinetic_energy_and_motion": "O 69%, Mg 30%; stretches Mg–O"}, {"frequency_cm-1": 442, "symmetry": "A", "area_percent_of_strongest": 6, "kinetic_energy_and_motion": "O 91%; stretches Mg–O"}, {"frequency_cm-1": 452, "symmetry": "E", "area_percent_of_strongest": 2, "kinetic_energy_and_motion": "O 80%, Mg 18%; stretches Mg–O"}, {"frequency_cm-1": 502, "symmetry": "A", "area_percent_of_strongest": 12, "kinetic_energy_and_motion": "O 94%; stretches Mg–O"}, {"frequency_cm-1": 505, "symmetry": "E", "area_percent_of_strongest": 10, "kinetic_energy_and_motion": "O 97%; stretches Bi–O"}, {"frequency_cm-1": 542, "symmetry": "A", "area_percent_of_strongest": 2, "kinetic_energy_and_motion": "O 98%; stretches Bi–O and Mg–O"}, {"frequency_cm-1": 594, "symmetry": "E", "area_percent_of_strongest": 4, "kinetic_energy_and_motion": "O 97%; stretches Bi–O and Mg–O"}, {"frequency_cm-1": 624, "symmetry": "A", "area_percent_of_strongest": 100, "kinetic_energy_and_motion": "O 100%; stretches Bi–O"}], "optical_modes_by_where_symmetry_allows_them": {"Raman and infrared": "9A + 9E"}, "mean_electronic_permittivity": 4.54}, "ground_state": {"method": "r²SCAN", "program": "dft", "energy_above_hull_meV_per_atom": 0, "magnetic_order": "none"}, "notes_on_the_results": {"notes": ["In the vibration at 624 cm⁻¹, with the largest move of an atom taken as 0.1 Å, the first-order changes of length include −0.03 to +0.05 Å for Mg–O (2.04 to 2.18 Å long, and changing most at 2.06), −0.09 to −0.08 Å for Bi–O (2.09 to 2.16 Å long, and changing most at 2.16) and +0.06 to +0.09 Å for In–O (2.12 to 2.26 Å long, and changing most at 2.12).", "For the three strongest lines, the sites with at least 15% of the kinetic energy are: O2 (59%) and O1 (41%) in the A line at 624 cm⁻¹; Mg2 (26%), O1 (25%) and O2 (20%) in the A line at 224 cm⁻¹; O1 (52%) and O2 (43%) in the A line at 502 cm⁻¹. An element's sites are numbered in the structure's order.", "With a least direct gap of only 1.80 eV in r²SCAN, the Raman strengths are rough, and in our test a gap of 1.2 eV gave ZnO the wrong strongest line. They grow fast as a gap narrows, so any error in the gap shows in them, and a laser of 2.33 eV that is near the real gap, or above it, gives other strengths, by resonance.", "Polar modes are given at their transverse frequencies, with only the Raman area that is scattered within about 15 cm⁻¹ of those. Their longitudinal and oblique waves scatter at other frequencies, up to 647 cm⁻¹, and are left out of the lines, the total and the shares."]}, "run_times": {"this_property": ["r²SCAN DFPT Γ-point phonons, permittivity and Born charges with their ground state (10 atoms, 5×5×5 k-mesh, further k-points of its own for the field's response): 42 s on 16 vCPUs (AMD EPYC).", "r²SCAN DFPT Raman tensors and χ⁽²⁾ with their ground state (10 atoms, 5×5×5 k-mesh, further k-points of its own for the field's response): 2.5 min on 16 vCPUs (AMD EPYC).", "Together these used 52 vCPU-minutes."]}}